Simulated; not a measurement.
{"formula": "KLi2AsSe4", "space_group": "I-42m", "property": "point defect", "of": {"defect": "Li vacancy"}, "method": {"name": "r²SCAN+rVV10 supercell at one k-point, searched from several starting structures in PBEsol, corrected for its size, and set against HSE06's band edges", "program": "VASP 6.6.1, with our DFT code for the band edges and the permittivity, and pydefect 0.10.1 for the correction"}, "notes": ["Charges from +3 to −1 were calculated, in a supercell of 48 atoms whose images lie 10.9 Å apart. There, at one mean-value k-point, away from Γ, VASP relaxed 15 defect structures with PBEsol, and then, with r²SCAN+rVV10, the best at each charge that the defect held. A relaxation stops, often at its first step in the second functional, once it is predicted to gain under 4 meV more in the first or 8 meV in the second, and that gain is counted. One that runs out of steps may have up to 50 meV left. The size correction (after Kumagai and Oba) uses a static permittivity of 7.4 to 8.5 by axis.", "Only the nearest neighbours are listed, so longer bonds may be left out.", "The remaining notes are on the crystal's structure and ground state.", "The gap in r²SCAN+rVV10 is typically 20 to 30% too narrow, by our tests."], "caution": "Some of these results are doubtful; see the notes after them.", "structure": {"cell": {"a": 6.912, "c": 8.443}, "sites": [["K", "2a", 0, 0, 0], ["Li", "4d", 0, 0.5, 0.25], ["As", "2b", 0, 0, 0.5], ["Se", "8i", 0.1954, 0.1954, 0.343]], "relaxed_in": "r²SCAN+rVV10", "starting_structure": "a calculated one from the Alexandria database"}, "values": {"stable_charges": null, "transition_levels": null, "formation_energy_with_fermi_level_at_valence_band_top_eV": null, "formation_energy_with_fermi_level_in_mid_gap_eV": null}, "ground_state": {"method": "r²SCAN+rVV10", "program": "our DFT code", "energy_above_hull_meV_per_atom": 0, "magnetic_order": "none"}, "notes_on_the_results": {"notes": ["The band edges are HSE06's, by our DFT code, 1.8 eV apart. Aligned by the mean electrostatic potential, HSE06's valence-band top lies 0.33 eV below r²SCAN+rVV10's, and its conduction-band bottom 0.31 eV above r²SCAN+rVV10's, whose gap is 1.16 eV with the supercell's settings. Unless it is said below, a deep level stays put while those edges move, so its depth changes by that edge's shift.", "The defect's levels aren't settled, since at a charge of +3 the whole cell rearranged. Started from the same rearrangement, the perfect supercell gains nothing that matters in PBEsol, so the rearrangement is the defect's own, and reaches too far for this cell.", "The study goes on without counting those runs of the defect, so none of the numbers below is settled. As the Fermi level rises through the gap, the defect's charge goes from +1 to 0, then −1. (+1/0) isn't settled: it comes out 0.35 eV above the valence-band top and 1.44 eV below the conduction-band bottom, but would move towards the trapped hole's level by as much as that one is too deep. The crossing (+1/−1) doesn't depend on that, and lies 0.47 eV above the valence-band top. (0/−1) lies 0.59 eV above the valence-band top and 1.20 eV below the conduction-band bottom: its hole traps itself on a pair of Se that were 3.85 Å apart. That comes from the closed shell's own orbital, counted from the band edge, which avoids the self-interaction that spreads such a carrier. This level moves with that edge, so HSE06's shift is no part of its depth. A missing state could only deepen the acceptor level.", "At a charge of −1, its 4 nearest Se (at first 2.62 Å away) move by under 0.05 Å on average. At a charge of +1, one Se atom nearby moves 2.1 Å towards the site, and then has 1 As at 2.30 Å and 2 Li at 2.64 to 2.72 Å, while one other Se atom moves 1.9 Å towards the site, and two Se have formed a bond of 2.37 Å. At a charge of 0 the defect has the trapped hole. It is shared by two Se, which close from 3.85 to 3.51 Å and hold 38% and 22% of its orbital.", "Formation energy, not settled: 0.80 eV with the Fermi level in mid-gap (0.75 eV at the valence-band top and −0.09 eV at the conduction-band bottom), under the conditions of growth that favour the defect most, with a chemical potential, counted from the element at 0 K, of −2.18 eV for Li, in equilibrium with solid K₃AsSe₁₆ (structure by analogy) and solid K₂LiAs₃Se₆ (structure by analogy). Under the conditions that favour it least, it costs 0.09 eV more. Where the energy is below zero, the defect would form until it had moved the Fermi level.", "At a charge of 0 the defect can capture an electron from the conduction-band bottom, which frees 1.20 eV. Its luminescence isn't settled, since its levels aren't, so these numbers are only for information. The atoms then move, by 4.9 amu^½ Å in mass-weighted distance, and give 0.39 eV to phonons, so the emission peaks at 0.81 eV. Of that relaxation, 0.12 eV is the correction for the cell's size, mostly for the ions' polarisation beyond it. The motion and its forces are only those within the cell. By the forces that set off that motion, the phonons' mean energy is 25 meV, and so the Huang–Rhys factor is 16. That makes the band 0.23 eV wide at half its height in the cold, and 0.35 eV at 300 K. The two states' parabolas cross 0.42 eV up, which is the classical barrier to capture without light. Any error in HSE06's gap passes into these energies.", "At a charge of +3 and −1 at least one starting structure didn't settle, or rearranged the whole cell, and is left out.", "These further numbers aren't settled. A state at a charge of +3 isn't counted, since the whole cell rearranged. If it is counted, then by r²SCAN+rVV10's own states, at +3, +2, +1, 0 and −1, without the trapped one, the uncounted state at a charge of +3 misses being stable by 0.77 eV."], "on_the_method": {"known_error": "This sort of defect wasn't checked systematically, but donors' levels deeper than 0.1 eV were 0.4 eV from measured ones on average, and anion vacancies' 0.6 eV; formation energies were 0.5 eV off for Schottky and Frenkel pairs, nearly all in halides, and a like calculation of neutral oxygen vacancies was 0.8 eV off."}}, "run_times": {"this_property": ["Our DFT code, r²SCAN single point, 2 runs (8 atoms): 10 s (75 k-points) and 16 s (192 k-points) on 4 vCPUs (Intel Xeon).", "Our DFT code, r²SCAN single point with band energies, 3 runs (8 atoms): from 10 s (75 k-points, bands at 10 k-points) to 20 s (75 k-points, bands at 59 k-points) on 4 vCPUs (Intel Xeon), summing to 47 s.", "Our DFT code, HSE06 single point with band energies (8 atoms, 5×5×5 k-mesh, bands at 1 k-point): 72 s on 16 vCPUs (Intel Xeon).", "Our DFT code, r²SCAN DFPT Γ-point phonons, permittivity and Born charges with their ground state (8 atoms, 5×5×5 k-mesh, further k-points of its own for the field's response): 17 s on 16 vCPUs (AMD EPYC).", "pydefect, finite-size charge corrections, 22 runs: 1 to 4 s each on 4 vCPUs, summing to 47 s.", "Its runs, timed or not, include those on the perfect crystal, and any on an element, but not those behind its hull of competing phases."]}}